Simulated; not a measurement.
{"formula": "Ca3ZnAl4O10", "space_group": "Pca2_1", "property": "orbital make-up of the electronic states", "method": {"name": "r²SCAN, with Löwdin's projections of the states", "program": "our DFT code", "known_error": "In our tests on 61 crystals, our DFT code and VASP agreed within 0.05 eV on a centre and 1 point on a share nine times in ten, but another choice of orbitals often changes a share by 10 to 60% of itself, and typically moves a centre by 0.1 eV, or by 0.3 for an early metal's d and 0.7 for a metal's p."}, "notes": ["Our DFT code projects the states on free atoms' orbitals, made orthogonal by Löwdin's method, and our own script averages over energy, so counts and shares are approximate.", "A shell's centre is the mean energy of the middle 80% of its filled states, over all its element's atoms, and its marks are the means around their 10% and 90% points. Its count includes its share of the bonds, so a formally empty shell has one too.", "What a shell has below the lowest energy that is counted, as in the 2s bands of N, O and F, is left out, so its count can be short.", "In our tests against measurement (in arXiv:1505.05245 and arXiv:2007.11150), r²SCAN put the d states of Zn and Cd 1.6 to 3.2 eV too high.", "Energies are from the valence-band top, and states are counted down to −12 eV, or −17 for Zn 3d. A shell may have gaps between its marks, so its centre is a mean and needn't be a level. Weight in a distant band can pull a mark far out, and the centre too.", "The shares of the highest filled and the lowest empty state are means over any states that are degenerate with them. Those within 0.3 eV can differ, since a flatter band nearby can outweigh that state.", "The empty d shell of Ca is projected on for the shares, and not for the counts.", "The d shell of Ca is wide enough to take in part of the neighbours' states, so its weight in the filled states can be too high.", "The remaining notes are on the crystal's structure and ground state.", "The gap in r²SCAN is typically 20 to 30% too narrow, by our tests."], "caution": "Some of these results are doubtful; see the notes after them.", "structure": {"cell": {"a": 16.749, "b": 5.124, "c": 10.688}, "sites": [["Ca", "4a", 0.1059, 0.2094, 0], ["Ca", "4a", 0.1096, 0.2089, 0.3517], ["Ca", "4a", 0.2087, 0.2294, 0.6612], ["Zn", "4a", 0.0797, 0.6485, 0.5221], ["Al", "4a", 0.0302, 0.1361, 0.6748], ["Al", "4a", 0.0754, 0.6338, 0.8207], ["Al", "4a", 0.1646, 0.764, 0.1718], ["Al", "4a", 0.248, 0.7038, 0.9209], ["O", "4a", 0.0045, 0.5098, 0.9235], ["O", "4a", 0.0579, 0.4666, 0.6806], ["O", "4a", 0.0716, 0.9293, 0.1721], ["O", "4a", 0.0719, 0.9749, 0.8078], ["O", "4a", 0.0851, 0.0151, 0.5471], ["O", "4a", 0.1656, 0.4272, 0.1715], ["O", "4a", 0.1697, 0.5087, 0.8622], ["O", "4a", 0.181, 0.4854, 0.4799], ["O", "4a", 0.212, 0.9115, 0.0408], ["O", "4a", 0.2143, 0.9076, 0.301]], "relaxed_in": "r²SCAN", "starting_structure": "a calculated one from the Materials Project"}, "values": {"filled_shells": {"Zn 3d": {"electrons_per_atom": 9.9, "centre_eV": -3.96, "lower_mark_eV": -5.0, "upper_mark_eV": -1.2}, "Al 3p": {"electrons_per_atom": 0.7, "centre_eV": -3.26, "lower_mark_eV": -4.8, "upper_mark_eV": -1.6}, "O 2p": {"electrons_per_atom": 5.3, "centre_eV": -2.16, "lower_mark_eV": -4.6, "upper_mark_eV": -0.6}}, "shares_within_0.3_eV_of_the_valence_band_top_percent": {"O 2p": 85, "Zn 3d": 10, "Ca 3d": 1, "Al 3p": 1, "the rest": 2}, "shares_within_0.3_eV_of_the_conduction_band_bottom_percent": {"O 2p": 6, "Ca 3d": 5, "Al 3p": 2, "the rest": 87}, "shares_of_the_highest_filled_state_percent": {"O 2p": 86, "Zn 3d": 11, "Ca 3d": 1, "Al 3p": 1, "the rest": 2}, "shares_of_the_lowest_empty_state_percent": {"Ca 3d": 5, "O 2p": 3, "Al 3p": 1, "the rest": 91}}, "ground_state": {"method": "r²SCAN", "program": "our DFT code", "energy_above_hull_meV_per_atom": 9, "magnetic_order": "none"}, "notes_on_the_results": {"notes": ["The rest of the states lies in shells that aren't named, such as most elements' outer s, or in no orbital, as between the atoms. At the conduction-band bottom it is so large that the named shells are a poor description. Most metals' empty p shells aren't projected on, so their neighbours' counts and shares take in part of that weight."]}, "run_times": {"this_property": ["Our DFT code, r²SCAN single point with density of states, 2 runs (72 atoms, 45 k-points, 264-point k-mesh for the density of states): 10 min each on 16 vCPUs (AMD EPYC).", "Of these, the runs added for the analysis of the shells (methods run: r²SCAN) used 2.7 vCPU-hours.", "Of these, the runs added for the analysis of the band edges (methods run: r²SCAN) used 2.7 vCPU-hours.", "A calculation may also rest on runs that weren't added for it."]}}